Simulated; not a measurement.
{"formula": "CaMnF4", "space_group": "C2/c", "property": "band gap", "method": {"name": "HSE06, without phonons or spin–orbit coupling", "program": "dft"}, "notes": ["The least direct gap is taken within one spin.", "HSE06's band edges were sought on its k-mesh, at points where the ground state's bands lie at or near their edges, and where its own levels pointed to a narrower gap. So a place that symmetry doesn't fix is usually taken from those bands, and is only rough.", "Excitations within a partly filled d shell can absorb light far below this gap.", "Coordinates of k are in the reciprocal axes of the conventional cell.", "The remaining notes are on the crystal's structure and ground state.", "r²SCAN+U can choose the wrong magnetic order, or give one to a crystal that really has none."], "caution": "The crystal's structure or ground state is in some doubt; see the notes after the results.", "structure": {"cell": {"a": 7.224, "b": 10.935, "c": 5.306, "beta": 131.58}, "sites": [["Ca", "4e", 0, 0.1327, 0.25], ["Mn", "4e", 0, 0.6009, 0.25], ["F", "8f", 0.1707, 0.2797, 0.663], ["F", "8f", 0.2491, 0.4773, 0.2431]], "relaxed_in": "r²SCAN+U (U = 1.7 eV on Mn)", "starting_structure": "a calculated one from the Alexandria database"}, "values": {"band_gap_eV": 5.37, "gap_type": "indirect", "valence_top_at": "near k = (0.8, 0, −0.21)", "conduction_bottom_at": "Γ", "least_direct_gap_eV": 5.56, "least_direct_gap_at": "Γ", "sizes_of_the_largest_moments_within_atomic_spheres_μB": {"Mn": 4.21}}, "ground_state": {"method": "r²SCAN+U", "program": "dft", "energy_above_hull_meV_per_atom": 12, "band_gap_eV": 4.14, "magnetic_order": "ferromagnetic", "kind_of_order_is_decided_in_this_method": false}, "notes_on_the_results": {"notes": ["Both edges belong to the majority spin.", "The remaining notes are on the crystal's structure and ground state.", "The magnetic order is undecided, since the lowest states are too close to rank with confidence.", "The gap depends on the order: in r²SCAN+U and on the same k-points, another state, with opposed spins and no net moment, has a gap that is 0.38 eV wider."], "on_the_method": {"known_error": "We have no test on such salts of divalent manganese, and in our tests on ten ionic halides without moments, to which it gave 4 to 6 eV, HSE06 was 1.1 to 2.6 eV narrower than the measured band gap."}}, "run_times": {"this_property": ["HSE06 single point with band energies (12 atoms, 32 k-points, bands at 4 k-points, spin-polarised): 19 s on 16 vCPUs (AMD EPYC)."]}}